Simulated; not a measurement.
{"formula": "Rb(H2SeO3)(HSeO3)", "space_group": "P2_12_12_1", "property": "relaxed structure and ground state", "method": {"name": "r²SCAN0", "program": "dft", "in_general": "The crystal is relaxed with density functional theory in a plane-wave PAW code, using r²SCAN0, a hybrid of r²SCAN with a quarter of exact exchange, with spin. DFT starts from a learned potential's guess (PET-MAD or PET-OMat) where that lies near the starting structure, and from the starting structure too where the guess goes far. A few collinear magnetic orders are tried wherever a moment survives, and the relaxation keeps the starting symmetry unless such an order lowers it. All this is at 0 K, for perfectly ordered crystals, without zero-point energy, spin–orbit coupling, a Hubbard U or long-range dispersion forces. Here r²SCAN relaxes each crystal first and searches its magnetic orders. r²SCAN0 then relaxes it again on a coarser k-mesh, and its energy is corrected to the usual mesh by the change that r²SCAN shows between the two. In HSE06, where we tested it, that leaves an error of about 2 meV per atom in an insulator, and up to 20 in a metal. Where both functionals give a crystal no moments and a gap of over 0.15 eV, and r²SCAN shows that the coarser mesh displaces its structure, that is corrected in the same way."}, "structure": {"cell": {"a": 5.919, "b": 6.267, "c": 17.751}, "sites": [["Rb", "4a", 0.0166, 0.0212, 0.3346], ["H", "4a", 0.0257, 0.2453, 0.718], ["H", "4a", 0.1531, 0.0413, 0.1373], ["H", "4a", 0.2286, 0.7021, 0.5148], ["Se", "4a", 0.0208, 0.9186, 0.9941], ["Se", "4a", 0.0385, 0.4479, 0.8555], ["O", "4a", 0.0231, 0.4446, 0.4136], ["O", "4a", 0.0564, 0.7148, 0.83], ["O", "4a", 0.173, 0.3232, 0.7883], ["O", "4a", 0.2053, 0.5643, 0.5428], ["O", "4a", 0.2357, 0.9032, 0.6764], ["O", "4a", 0.2389, 0.074, 0.9759]], "relaxed_in": "r²SCAN0", "starting_structure": "a measured one from the Crystallography Open Database", "before_relaxation": {"space_group": "P2_12_12_1", "cell": {"a": 5.899, "b": 6.243, "c": 17.909}, "sites": [["Rb", "4a", 0.0121, 0.0163, 0.3322], ["H", "4a", 0.0215, 0.252, 0.7205], ["H", "4a", 0.1486, 0.0346, 0.1354], ["H", "4a", 0.232, 0.7093, 0.5114], ["Se", "4a", 0.0191, 0.9187, 0.9914], ["Se", "4a", 0.0337, 0.4536, 0.855], ["O", "4a", 0.027, 0.4393, 0.4147], ["O", "4a", 0.0588, 0.7203, 0.8285], ["O", "4a", 0.1729, 0.3248, 0.7889], ["O", "4a", 0.2067, 0.5674, 0.5417], ["O", "4a", 0.2417, 0.9059, 0.6752], ["O", "4a", 0.2425, 0.0708, 0.9733]]}}, "values": {"volume_Å3_per_atom": 13.72, "density_g_per_cm3": 3.45, "formation_energy_eV_per_atom": -1.082, "band_gap_eV": 6.77, "least_direct_gap_eV": 6.86, "magnetic_order": "none"}, "measured": ["Measured at an unlisted temperature: a = 5.899 Å, b = 6.243 Å and c = 17.909 Å (Kristallografiya 22, 69, 1977; COD 1530500). The relaxed volume is 0.2% smaller. In the measured cell, the relaxed fractional coordinates put every atom within 0.08 Å of its measured place."], "notes_on_the_results": {"notes": ["Relaxed Rb(H₂SeO₃)(HSeO₃): space group P2_12_12_1, 48 atoms in the primitive cell, 13.72 Å³ per atom, 3.45 g/cm³", "Neighbours: Rb has 8 O at 2.90 to 3.20 Å [2 more O at 3.77 to 3.88 Å]. H1, H2 and H3 have 1 O at 1.00 to 1.02 Å, and face 1 O at 1.51 to 1.60 Å (O–H···O 172 to 176°). Se1 and Se2 have 3 O at 1.63 to 1.75 Å [SeO₃ trigonal pyramid]. O1 and O6 have 1 H at 1.51 to 1.58 Å on another atom, 1 Se at 1.65 to 1.67 Å and 1 Rb at 2.96 to 3.00 Å. O2 and O4 have 1 H at 1.00 to 1.01 Å, 1 Se at 1.74 to 1.75 Å and 1 Rb at 2.90 to 3.02 Å. O3 has 1 H at 1.60 Å on another atom, 1 Se at 1.63 Å and 2 Rb at 2.95 and 3.14 Å. O5 has 1 H at 1.02 Å, 1 Se at 1.74 Å and 2 Rb at 3.14 and 3.20 Å.", "Formation energy: −1.082 eV per atom, from bcc Rb (space group Im-3m), H₂ molecules, trigonal Se (space group P3_121) and O₂ molecules.", "Magnetism: no moments.", "r²SCAN had relaxed the crystal to 13.84 Å³ per atom.", "Band gap (r²SCAN0): 6.77 eV, indirect, from the zone-boundary point k = (0, 0.5, 0) to Γ. The least direct gap is 6.86 eV, at Γ. On this structure r²SCAN's gap is 4.76 eV, and its least direct gap is 4.85 eV. Here k is in the reciprocal axes of the conventional cell."]}, "run_times": {"this_calculation": ["The learned potential PET-MAD, first guess at the structure, which DFT may not use (48 atoms): 28 s on 4 vCPUs (AMD EPYC).", "r²SCAN single point, 3 runs (48 atoms): from 21 s (72 k-points) to 45 s (18 k-points, spin-polarised) on 16 vCPUs (AMD EPYC), summing to 96 s.", "r²SCAN single point (48 atoms, 9 k-points): 14 s on 4 vCPUs (AMD EPYC).", "r²SCAN relaxation (48 atoms, 18 k-points, 7 steps): 54 s on 16 vCPUs (AMD EPYC).", "r²SCAN0 relaxation (48 atoms, 9 k-points, 9 steps): 3.1 min on 16 vCPUs (AMD EPYC).", "r²SCAN single point with band energies, 2 runs (48 atoms, 18 k-points): 36 s (bands at 17 k-points) and 1.9 min (bands at 49 k-points) on 16 vCPUs.", "r²SCAN0 single point with band energies (48 atoms, 12 k-points, bands at 2 k-points): 55 s on 32 vCPUs (AMD EPYC).", "Together these used 2.7 vCPU-hours."]}}